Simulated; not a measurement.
{"formula": "LiPa5Se8", "space_group": "I-4", "property": "band gap", "method": {"name": "HSE06, without phonons or spin–orbit coupling", "program": "dft", "known_error": "In our tests HSE06 left no gap in two magnets that are measured to have one of about 1 eV or more."}, "notes": ["The calculation keeps the crystal's symmetry, so it could miss a gap that needs orbitals or charges to order, or atoms to pair.", "The remaining notes are on the crystal's structure and ground state.", "Few compounds of Pa have been made, so a missing competing phase is likelier than usual.", "A partly filled 5f shell has several states in r²SCAN, and a calculation can end in one that is up to 0.1 eV per atom above the lowest, with another gap and another ranking of the magnetic orders.", "r²SCAN puts the filled 5f levels of protactinium too high and the empty ones too low, which can close a gap, and then makes its magnetic order unreliable.", "r²SCAN can give a metal moments that are too large, or that the real one lacks, and can choose the wrong order."], "caution": "Some of these results are doubtful; see the notes after them.", "structure": {"cell": {"a": 8.611, "c": 8.981}, "sites": [["Li", "2a", 0, 0, 0], ["Pa", "2c", 0, 0.5, 0.25], ["Pa", "8g", 0.1157, 0.2586, 0.6333], ["Se", "8g", 0.0745, 0.3115, 0.9602], ["Se", "8g", 0.0752, 0.18, 0.3137]], "relaxed_in": "r²SCAN", "starting_structure": "a calculated one from the Alexandria database"}, "values": {"band_gap_eV": 0.0}, "ground_state": {"method": "r²SCAN", "program": "dft", "energy_above_hull_meV_per_atom": 64, "band_gap_eV": 0.0, "band_gap_with_spin_orbit_eV": 0.0, "magnetic_order": "ferromagnetic"}, "notes_on_the_results": {"notes": ["Neither spin has a gap at the Fermi level in HSE06.", "HSE06's state is the lower of two that were found with the d or f orbitals filled differently, by 25 meV per atom.", "The remaining notes are on the crystal's structure and ground state.", "The ground state's moments on protactinium are the spins alone, without the orbital moments that spin–orbit coupling brings. The real moments on protactinium, and their order, may be quite different, or they may vanish.", "Spin–orbit coupling takes the ground state's density of states at the Fermi level from 0.50 to 0.95 per eV per atom. So large a change may come from a sharp peak, and is then unreliable."]}, "run_times": {"this_property": ["HSE06 single point with band energies (14 atoms, 4×4×4 k-mesh, bands at 4 k-points, spin-polarised): 21 min on 16 vCPUs (AMD EPYC).", "HSE06 single point with band energies (14 atoms, 4×4×4 k-mesh, bands at 4 k-points, spin-polarised): 51 min on 32 vCPUs (AMD EPYC).", "PBEsol+U single point, 9 runs (14 atoms, 2×2×2 k-mesh, spin-polarised): 9 s to 3.3 min each on 4 vCPUs (AMD EPYC), summing to 16 min.", "PBEsol+U search for the lowest filling of the orbitals (14 atoms, 2×2×2 k-mesh, spin-polarised, light settings): 2.1 min on 4 vCPUs (AMD EPYC).", "Together these used 34 vCPU-hours."]}}